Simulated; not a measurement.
{"formula": "W3MoSe4S4", "space_group": "P-6m2", "property": "Bader charges", "method": {"name": "r²SCAN+rVV10, with Bader's analysis of the density", "program": "our DFT code", "known_error": "In our tests on over 100 crystals, our DFT code's and VASP's mean charges of an element differed by 0.01 e in the median, and by about 0.3 e at most, in perchlorates, where our DFT code's match a calculation with all the electrons."}, "notes": ["Sites are numbered by element in the order of the structure's list, and are given only where an element's atoms differ by 0.05 e or more.", "A Bader charge is not an oxidation state: in a salt it's usually smaller, and in an alloy it also counts how the atoms share the space.", "Our own script averages the atoms' charges, and gives any maximum of the density on a bond between two like atoms of a non-metal or metalloid to those atoms.", "The values leave out spin–orbit coupling.", "The remaining notes are on the crystal's structure and ground state.", "With spin–orbit coupling a gap in r²SCAN+rVV10 is usually too narrow, so it needn't be nearer the real one than the gap without."], "caution": "The crystal's structure or ground state is in some doubt; see the notes after the results.", "structure": {"cell": {"a": 3.234, "c": 25.606}, "sites": [["W", "1a", 0, 0, 0], ["W", "2h", "1/3", "2/3", 0.2504], ["Mo", "1b", 0, 0, 0.5], ["Se", "2g", 0, 0, 0.1844], ["Se", "2g", 0, 0, 0.3164], ["S", "2h", "1/3", "2/3", 0.0602], ["S", "2h", "1/3", "2/3", 0.44]], "relaxed_in": "r²SCAN+rVV10", "starting_structure": "a calculated one from the Alexandria database"}, "values": {"mean_charges_e": {"W": 1.26, "Mo": 1.33, "Se": -0.57, "S": -0.71}, "charges_of_unlike_sites_e": {"W1": 1.48, "W2": 1.15, "S1": -0.74, "S2": -0.67}, "mean_basin_volumes_Å3": {"W": 13.6, "Mo": 12.7, "Se": 23.1, "S": 21.5}}, "ground_state": {"method": "r²SCAN+rVV10", "program": "our DFT code", "energy_above_hull_meV_per_atom": 29, "magnetic_order": "none"}, "notes_on_the_results": {"notes": ["The remaining notes are on the crystal's structure and ground state.", "The crystal's relaxation moved far from the starting structure.", "The crystal's relaxation began in space group P3m1 with 12 atoms in the primitive cell, and ended within 0.03 Å of the higher symmetry of space group P-6m2.", "Another structure of this formula, one from the Materials Project in space group P3m1, lies 15 meV per atom below the crystal.", "At its size, the gap in r²SCAN+rVV10 is typically 20 to 40% too narrow, by our tests, and can be under half the real one."]}, "run_times": {"this_property": ["Our DFT code, r²SCAN+rVV10 single point with Bader charges (12 atoms, 288 k-points): 95 s on 4 vCPUs (Intel Xeon)."]}}